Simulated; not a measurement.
{"formula": "Cu2AsPO7", "space_group": "Cm", "property": "band gap and magnetic moments under pressure", "method": {"name": "r²SCAN, from cells of slightly less and more volume with the shape and atoms relaxed, at 0 K", "program": "dft", "known_error": "In our tests of r²SCAN on nine mostly stiff crystals without moments, the gap's dE/d ln V was on average 1.0 eV from the measured one and its dE/dP 7 meV per GPa, though a soft crystal's error per GPa can be many times that, and those tests say nothing of a magnet's slopes."}, "notes": ["The remaining notes are on the crystal's structure and ground state.", "r²SCAN can choose the wrong magnetic order, or give one to a crystal that really has none."], "caution": "The crystal's structure or ground state is in some doubt; see the notes after the results.", "structure": {"cell": {"a": 7.025, "b": 8.171, "c": 4.745, "beta": 110.49}, "sites": [["Cu", "4b", 0, 0.1883, 0], ["As", "2a", 0.2862, 0, 0.6174], ["P", "2a", 0.6919, 0, 0.4362], ["O", "2a", 0.1159, 0, 0.2643], ["O", "2a", 0.5248, 0, 0.5888], ["O", "2a", 0.8909, 0, 0.7189], ["O", "4b", 0.1814, 0.3455, 0.2572], ["O", "4b", 0.2756, 0.169, 0.8086]], "relaxed_in": "r²SCAN", "starting_structure": "a calculated one from the Open Quantum Materials Database"}, "values": {"gap_slope_with_pressure_meV_per_GPa": -57.4, "gap_slope_with_log_volume_eV": 4.51, "least_direct_gap_slope_with_log_volume_eV": 4.66, "log_moment_slope_with_log_volume": 0.01, "hydrostatic_bulk_modulus_GPa": 78.6}, "ground_state": {"method": "r²SCAN", "program": "dft", "energy_above_hull_meV_per_atom": 8, "band_gap_eV": 1.46, "magnetic_order": "antiferromagnetic"}, "notes_on_the_results": {"notes": ["With 2% less and more volume (steps of 0.02 in ln V), and the shape and atoms relaxed, in the same magnetic order, the pressure changes by +1.76 and −1.38 GPa, which is a bulk modulus of 78.6 GPa. Each 1% of volume changes a by 0.70%, b by 0.17% and c by 0.34%, and the angles too.", "The r²SCAN gap changes by −92 meV when squeezed and by +89 meV when stretched, so dE/d ln V is 4.51 eV and dE/dP is −57.4 meV per GPa.", "The least direct gap changes by −94 meV when squeezed and by +93 meV when stretched, so its dE/d ln V is 4.66 eV and its dE/dP is −59.3 meV per GPa.", "The integral of the spin density's size, which is 0.18 μB per atom, changes by −0.02% when squeezed and by +0.01% when stretched, so d ln m/d ln V is 0.01.", "The remaining notes are on the crystal's structure and ground state.", "The crystal's relaxation moved far from the starting structure.", "Without a U, the gap in r²SCAN of a compound with moments on an open d shell can be several times too narrow."]}, "run_times": {"this_property": ["r²SCAN relaxation in a fixed cell, 7 runs (22 atoms, 168 k-points, spin-polarised): from 45 s (4 steps) to 81 s (7 steps) on 16 vCPUs (AMD EPYC), summing to 7.1 min.", "r²SCAN single point with band energies, 3 runs (22 atoms, 168 k-points, spin-polarised): from 35 s (bands at 63 k-points) to 36 s (bands at 69 k-points) on 16 vCPUs (AMD EPYC), summing to 1.8 min.", "Together these used 2.4 vCPU-hours."]}}